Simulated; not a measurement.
{"formula": "Ba7Rh(BO3)6", "space_group": "R-3", "property": "electric field gradients and quadrupole couplings", "method": {"name": "r²SCAN", "program": "dft", "known_error": "In our tests on 74 crystals, none a known magnet or with a U, 83 quadrupole couplings lay typically 10% from the measured ones, but small ones can be far off, and in four salts with nearly degenerate d orbitals Fe's Mössbauer splittings were mostly 1.6 to 3 times too large."}, "notes": ["The gradients are for atoms at rest. Vzz is the tensor's principal value of largest size. A coupling is the size of eQVzz/h, for the isotope's tabulated quadrupole moment Q (Stone, IAEA, INDC(NDS)-0833, 2021). A site's number counts its element's sites in the structure's order.", "The remaining notes are on the crystal's structure and ground state.", "r²SCAN can choose the wrong magnetic order, or give one to a crystal that really has none."], "caution": "Some of these results are doubtful; see the notes after them.", "values": {"sites": {"Ba1": {"Vzz_1e21_V_per_m2": -12.5, "asymmetry": 0.25, "isotope": "137Ba", "quadrupole_coupling_size_MHz": 71.4, "highest_NQR_line_MHz": 36.1}, "Ba2": {"Vzz_1e21_V_per_m2": -14.5, "asymmetry": 0.83, "isotope": "137Ba", "quadrupole_coupling_size_MHz": 82.8, "highest_NQR_line_MHz": 45.9}, "Rh": {"Vzz_1e21_V_per_m2": -18.2, "asymmetry": 0.47}, "B": {"Vzz_1e21_V_per_m2": 2.56, "asymmetry": 0.3, "Vzz_axis": "at 90° to its shortest bond (to O)", "isotope": "11B", "quadrupole_coupling_size_MHz": 2.51, "highest_NQR_line_MHz": 1.27}, "O1": {"Vzz_1e21_V_per_m2": -5.52, "asymmetry": 0.6, "isotope": "17O", "quadrupole_coupling_size_MHz": 3.42, "highest_NQR_line_MHz": 0.967}, "O2": {"Vzz_1e21_V_per_m2": 9.92, "asymmetry": 0.54, "isotope": "17O", "quadrupole_coupling_size_MHz": 6.14, "highest_NQR_line_MHz": 1.75}, "O3": {"Vzz_1e21_V_per_m2": -6.27, "asymmetry": 0.62, "isotope": "17O", "quadrupole_coupling_size_MHz": 3.88, "highest_NQR_line_MHz": 1.09}}}, "structure": {"cell": {"a": 13.04, "c": 9.56}, "sites": [["Ba", "3a", 0, 0, 0], ["Ba", "18f", 0.0374, 0.4688, 0.2999], ["Rh", "3b", 0, 0, 0.5], ["B", "18f", 0.0575, 0.1885, 0.2538], ["O", "18f", 0.0086, 0.2535, 0.2058], ["O", "18f", 0.0313, 0.1474, 0.3937], ["O", "18f", 0.035, 0.8653, 0.1772]], "relaxed_in": "r²SCAN", "starting_structure": "a guess, made by putting other elements into another crystal's structure, and relaxing or resizing it with learned potentials"}, "ground_state": {"method": "r²SCAN", "program": "dft", "energy_above_hull_meV_per_atom": 0, "magnetic_order": "ferromagnetic", "kind_of_order_is_decided_in_this_method": false}, "notes_on_the_results": {"notes": ["By Löwdin's projections, B's p orbital along the axis of Vzz holds 0.56 electrons, and the two across it 0.65 each on average. These counts move charge from anions to cations, so they compare only between sites with like neighbours, and to about 0.03 electron. In our tests an imbalance of under 0.2 electron followed the gradient poorly.", "The gradients are those of the magnetic state, whose order, uneven filling of the orbitals or slight distortion can give a site a gradient or an asymmetry that the structure's symmetry forbids. Where it makes a site's atoms differ, the largest is given. Vzz runs from +9.25 to +9.92 at O2 and from −6.27 to −5.78 at O3. An NQR line leaves out the hyperfine field of that order, which would split it.", "Where the asymmetry is near 1, Vzz's sign and axis say little.", "The remaining notes are on the crystal's structure and ground state.", "The magnetic order is undecided, since the lowest states are too close to rank with confidence. The spins lie 8.1 Å or more apart and hardly couple, so they would be paramagnetic at all but the lowest temperatures.", "A distortion to a lower symmetry strains the crystal by up to 0.7% and shifts atoms by up to 0.05 Å, which is averaged out in the structure that is given.", "Without a U, the gap in r²SCAN of a compound with moments on an open d shell can be several times too narrow.", "The ground state leaves out spin–orbit coupling, which is strong on Rh, and can change or remove the moments, and with them the order and any gap."]}, "run_times": {"this_property": ["r²SCAN single point with electric field gradients (32 atoms, 96 k-points, spin-polarised): 77 s on 16 vCPUs (AMD EPYC).", "r²SCAN single point (32 atoms, 96 k-points, spin-polarised): 89 s on 16 vCPUs (AMD EPYC).", "Together these used 44 vCPU-minutes."]}}